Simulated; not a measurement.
{"formula": "AgCuAsS4", "space_group": "I-4", "property": "orbital make-up of the electronic states", "method": {"name": "r²SCAN, with Löwdin's projections of the states", "program": "our DFT code", "known_error": "In our tests on 61 crystals, our DFT code and VASP agreed within 0.05 eV on a centre and 1 point on a share nine times in ten, but another choice of orbitals often changes a share by 10 to 60% of itself, and typically moves a centre by 0.1 eV, or by 0.3 for an early metal's d and 0.7 for a metal's p."}, "notes": ["Our DFT code projects the states on free atoms' orbitals, made orthogonal by Löwdin's method, and our own script averages over energy, so counts and shares are approximate.", "A shell's centre is the mean energy of the middle 80% of its filled states, over all its element's atoms, and its marks are the means around their 10% and 90% points. Its count includes its share of the bonds, so a formally empty shell has one too.", "Energies are from the Fermi level, and states are counted down to −12 eV, or −17 for As 4s, As 4p and S 3p. A shell may have gaps between its marks, so its centre is a mean and needn't be a level. Weight in a distant band can pull a mark far out, and the centre too.", "Densities of states are of both spins, and are converged to about 5%, except beside narrow peaks and in dips. Those at the Fermi level are averaged over about 0.1 eV, so beside a steep edge they take in its tail.", "The rest of the states lies in shells that aren't named, such as most elements' outer s, or in no orbital, as between the atoms. Most metals' empty p shells aren't projected on, so their neighbours' counts and shares take in part of that weight."], "caution": "The crystal's structure or ground state is in some doubt; see the notes after the results.", "structure": {"cell": {"a": 5.933, "c": 8.975}, "sites": [["Ag", "2a", 0, 0, 0], ["Cu", "2b", 0, 0, 0.5], ["As", "2c", 0, 0.5, 0.25], ["S", "8g", 0.2063, 0.2581, 0.3744]], "relaxed_in": "r²SCAN", "starting_structure": "a calculated one from the Alexandria database"}, "values": {"filled_shells": {"Ag 4d": {"electrons_per_atom": 9.7, "centre_eV": -3.37, "lower_mark_eV": -4.6, "upper_mark_eV": -1.6}, "Cu 3d": {"electrons_per_atom": 9.6, "centre_eV": -2.31, "lower_mark_eV": -4.0, "upper_mark_eV": -0.7}, "As 4s": {"electrons_per_atom": 1.4, "centre_eV": -13.17, "lower_mark_eV": -15.9, "upper_mark_eV": -8.1}, "As 4p": {"electrons_per_atom": 2.7, "centre_eV": null, "lower_mark_eV": null, "upper_mark_eV": -2.9}, "S 3p": {"electrons_per_atom": 4.6, "centre_eV": -3.02, "lower_mark_eV": -6.0, "upper_mark_eV": -0.5}}, "states_at_the_fermi_level_per_eV_per_atom": 0.61, "mean_states_per_eV_per_atom_in_ranges_from_the_fermi_level": {"−1.5 to 0 eV": 0.79, "−0.3 to 0 eV": 0.94, "0 to 0.3 eV": 0.45, "0 to 1.5 eV": 0.097}, "shares_at_the_fermi_level_percent": {"S 3p": 64, "Cu 3d": 21, "Ag 4d": 10, "As 4p": 1, "the rest": 3}, "states_at_the_fermi_level_per_eV_per_atom_of_its_element": {"Ag 4d": 0.45, "Cu 3d": 0.91, "As 4s": 0.012, "As 4p": 0.028, "S 3p": 0.68}}, "ground_state": {"method": "r²SCAN", "program": "our DFT code", "energy_above_hull_meV_per_atom": 91, "magnetic_order": "ferromagnetic"}, "notes_on_the_results": {"notes": ["Part of As 4p lies far down, among the s bands, which pull its lower mark down to −13.3 eV, and can pull its centre too, which comes out at −7.13 eV, so neither is given as a value.", "Within 1.5 eV of the Fermi level the density of states, per eV and atom and averaged over about 0.1 eV, is highest (1.07) at −0.95 eV. Within 1.5 eV of the Fermi level it is lowest (0.000) at +1.15 eV.", "The remaining notes are on the crystal's structure and ground state.", "DFT often gives a metal weak moments that the real one lacks, so this one's may not be real."]}, "run_times": {"this_property": ["Our DFT code, r²SCAN single point with density of states (7 atoms, 8×8×8 k-mesh, 15×15×15 k-mesh for the density of states, spin-polarised): 1.8 min on 16 vCPUs (AMD EPYC)."]}}